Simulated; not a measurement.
{"molecule": "SiMe(OEt)2", "what": "The cross section and rate for the ionisation of diethoxo(methyl)silicon by electrons, with its polarisability, in the gas", "formula": "C5H13O2Si", "ligands": {"Me": "methyl", "OEt": "ethoxo"}, "about": "Each species is calculated as one molecule in vacuum, in its lowest form found. Molecules are chosen to fill series, and some have never been made.", "series": ["The ions of Si(OEt)2X, in the gas", "The ions of SiMeX2, in the gas", "The ions of SiMeₙ(OEt)2, in the gas", "The ions of SiMe₃₋ₙ(OEt)ₙ, in the gas", "The ions of SiMe(OEt)ₙ, in the gas"], "method": {"structure": "The lowest form found of the neutral, a doublet, from starts that the learned potential OrbMol-v2 proposed. It was relaxed in ωB97X-D3(BJ), in PySCF.", "cross_section": "The binary-encounter-Bethe (BEB) model of Kim and Rudd (Phys. Rev. A 50, 3954), a formula with no fitted constant, on the binding and kinetic energies of Hartree–Fock orbitals from PySCF 2.15.1. Those are in def2-TZVP. The level with the largest share (97%) of the orbital that ωB97X-D3(BJ)'s ion lacks is moved to ωB97M-V's vertical ionisation energy, as is any that lies above that, and the others keep Hartree–Fock's energies, which are often too deep. The rates depend strongly on those levels, so they're rougher than the peak. It's the total over all the ions that a collision gives, but leaves out excitation followed by autoionisation. Orbitals of like energies are listed together. Atoms beyond Ne have that basis uncontracted, and SBKJC core potentials, after Huo and Kim (Chem. Phys. Lett. 319, 576). Ionisation from those cores is left out.", "on_G₀W₀'s_levels": "The same sum, on ωB97X-D3(BJ)'s orbitals in that basis, with their binding energies from PySCF's G₀W₀ (density-fitted, by analytic continuation), and with no level moved. Each estimates a band of the photoelectron spectrum, without spin–orbit coupling, though beyond about 20 eV a real band often breaks up into satellites. Levels that DFT puts deeper than 40 eV only keep DFT's energies, and are marked so. A level's make-up is Löwdin's, in the free atoms' orbitals. Each spin has levels of its own, which only roughly stand for the ion's multiplets.", "dipole_and_polarisability": "ωB97M-V without its VV10 term, in PySCF, with all electrons in x2c-TZVPPall and diffuse functions. The polarisability is the electronic part alone, from the dipole in small static fields."}, "checks_against_measurements": ["On 13 measured peak cross sections of main-group molecules (etchants, CO2 and halides of Si, Ga, Ge and Sn), BEB on Hartree–Fock's levels is off by a mean of 1.54 Å² (20.6%), and it misses the limits that were set beforehand (20% in values, 50% in their differences, and 85% of those with the right sign). Its mean signed error is -9.8%, and its largest is 3.71 Å². Its differences between related molecules are 38% off, and 10 of the 11 that are clearly not zero have the right sign. On those 13, BEB on G₀W₀'s levels is off by 22.7%, and misses the limits too. On 7 more (alcohols, oxides of nitrogen and C2H2), which are too few to judge, the two are off by 12.5% and 20.6%, or 16.1% and 19.5% with a rough value for SiMe4.", "The rates, and the cross sections away from the peak, aren't checked.", "On 240 measured photoelectron bands up to 20 eV, of 50 small closed-shell molecules with no metal (matched in order), G₀W₀ is off by a mean of 0.24 eV (1.6%) and at most 1.0 eV, which passes the limit of 3% that was set beforehand. On 58 measured first bands of closed shells, many with heavy atoms, G₀W₀ is off by a mean of 0.15 eV (1.3%) and at most 0.5 eV, which passes the limit of 3% that was set beforehand. Radicals' aren't checked.", "On 16 measured polarisabilities (of hydrides, halides, three metallocenes and OsO4), ωB97M-V is off by a mean of 0.31 Å³ (3.6%), which passes the limit of 6% that was set beforehand, as do its trends. It had no case like this one, so this counts as unchecked."], "vertical_ionisation_energy_eV": {"ωB97M-V": 7.13, "PBE0-D3(BJ)": 7.29, "r²SCAN-D4": 7.27, "B2GP-PLYP-D3(BJ)": 7.21, "CCSD(T)": 7.25}, "Hartree–Fock_orbitals_[binding_eV,kinetic_eV,electrons]": [[8.5, 27.0, 1, "moved to the ionisation energy"], [11.8, 52.7, 2], [12.3, 40.7, 1], [12.3, 49.5, 1], [12.6, 40.5, 1], [12.6, 45.5, 1], [12.7, 35.1, 1], [13.1, 38.6, 1], [13.2, 43.4, 1], [13.5, 36.9, 1], [14.3, 33.4, 4], [14.5, 33.1, 2], [14.8, 28.5, 5], [15.4, 27.4, 1], [15.6, 41.0, 2], [16.1, 42.7, 2], [17.4, 32.6, 2], [17.8, 30.8, 2], [18.1, 40.2, 2], [19.3, 38.6, 1], [19.7, 37.4, 1], [22.8, 38.8, 4], [25.4, 32.3, 2], [27.5, 38.8, 4], [36.4, 68.9, 3], [36.9, 67.1, 1], [305.9, 436.0, 10], [559.0, 794.4, 4]], "BEB_cross_section_Å²": {"8 eV": 0.145, "10 eV": 0.476, "12 eV": 0.765, "15 eV": 1.96, "20 eV": 5.87, "30 eV": 12.1, "50 eV": 17.7, "70 eV": 19.1, "100 eV": 18.8, "200 eV": 15.2, "500 eV": 9.0, "1000 eV": 5.48}, "its_peak": {"eV": 78, "Å²": 19.1}, "BEB_rate_coefficient_for_Maxwellian_electrons_m³_per_s": {"kT = 2 eV": {"value": 6e-16, "with_the_methods'_highest_and_lowest_ionisation_energies": [5.4e-16, 6e-16]}, "kT = 3 eV": {"value": 3.7e-15, "with_the_methods'_highest_and_lowest_ionisation_energies": [3.5e-15, 3.7e-15]}, "kT = 5 eV": {"value": 2.2e-14, "with_the_methods'_highest_and_lowest_ionisation_energies": [2.2e-14, 2.2e-14]}, "kT = 10 eV": {"value": 1.2e-13, "with_the_methods'_highest_and_lowest_ionisation_energies": [1.2e-13, 1.2e-13]}}, "on_G₀W₀'s_levels": {"G₀W₀_levels_[binding_eV,kinetic_eV,electrons,make-up]": [[7.6, 29.4, 1, "42% Si 3p, 21% Si 3s"], [10.5, 57.4, 2, "69% O 2p"], [11.1, 53.9, 1, "61% O 2p"], [11.2, 45.2, 1, "49% O 2p, 23% H 1s"], [11.4, 51.7, 1, "54% O 2p, 21% C 2p"], [11.5, 43.5, 1, "43% O 2p, 25% H 1s"], [11.9, 39.1, 1, "50% C 2p, 25% O 2p"], [12.1, 42.9, 2, "41% C 2p, 32% O 2p"], [12.5, 37.1, 1, "47% C 2p"], [13.4, 34.0, 3, "46% C 2p, 34% H 1s"], [13.7, 33.0, 3, "48% C 2p, 35% H 1s"], [14.0, 30.5, 4, "56% C 2p, 32% H 1s"], [14.3, 26.2, 2, "54% C 2p, 31% H 1s"], [14.4, 36.9, 2, "57% C 2p, 22% O 2p"], [14.7, 40.2, 2, "50% C 2p, 32% O 2p"], [16.2, 30.1, 3, "56% C 2p, 23% H 1s"], [16.4, 29.5, 1, "52% C 2p, 22% H 1s"], [16.7, 40.5, 2, "40% O 2p, 38% C 2p"], [17.8, 37.3, 2, "38% O 2p, 30% C 2p"], [20.5, 40.2, 4, "32% C 2s, 31% H 1s"], [22.5, 33.2, 2, "51% C 2s, 34% H 1s"], [24.2, 40.1, 4, "51% C 2s, 24% H 1s"], [30.8, 68.9, 3, "64% O 2s"], [31.3, 66.6, 1, "63% O 2s"], [279.9, 435.5, 10, "99% C 1s", "DFT's"], [522.7, 793.8, 4, "100% O 1s", "DFT's"]], "BEB_cross_section_Å²": {"8 eV": 0.0528, "10 eV": 0.328, "12 eV": 0.799, "15 eV": 2.68, "20 eV": 7.35, "30 eV": 14.4, "50 eV": 20.2, "70 eV": 21.6, "100 eV": 21.1, "200 eV": 16.9, "500 eV": 9.93, "1000 eV": 6.03}, "its_peak": {"eV": 76, "Å²": 21.6}, "BEB_rate_coefficient_for_Maxwellian_electrons_m³_per_s": {"kT = 2 eV": 5.7e-16, "kT = 3 eV": 4.2e-15, "kT = 5 eV": 2.7e-14, "kT = 10 eV": 1.4e-13}, "agreement": "Its first level, at 7.60 eV, is 7% above ωB97M-V's vertical ionisation energy. Its peak is 13% above that on Hartree–Fock's levels, and its rate at kT = 3 eV is 13% above theirs."}, "in_ωB97M-V": {"dipole_moment_D": 1.51, "mean_polarisability_Å³": 15.5}, "atoms_in_ωB97X-D3(BJ)_Å": "Si 0.000 0.000 0.000; C -1.614 -0.323 0.875; H -2.399 -0.600 0.156; H -1.503 -1.133 1.611; H -1.927 0.592 1.402; C -0.023 2.302 -3.200; C 0.670 1.808 -1.943; O -0.286 1.234 -1.060; H -0.505 1.465 -3.729; H -0.799 3.040 -2.945; H 0.701 2.777 -3.881; H 1.448 1.065 -2.203; H 1.176 2.646 -1.430; C 3.255 0.499 2.214; C 2.447 0.766 0.957; O 1.089 0.401 1.175; H 4.305 0.799 2.069; H 3.228 -0.571 2.469; H 2.843 1.066 3.063; H 2.864 0.196 0.106; H 2.496 1.838 0.690", "run_times": ["ωB97X-D3(BJ) relaxations of a neutral species, with its vibrations, and its single points in four functionals and with spin–orbit coupling, and its ions at that structure, its Hartree–Fock orbitals and its dipole in small fields, in PySCF (21 atoms): 1,088 s on 8 vCPUs (AMD EPYC).", "ωB97X-D3(BJ) single points of a neutral and its cation, with the neutral's Hartree–Fock orbitals and G0W0 levels, in PySCF (21 atoms): 223 s on 8 vCPUs (Intel Xeon)."]}